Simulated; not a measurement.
{"guest": "N", "face": "hexagonal MoSi₂(10-11)", "about": "N in place of Mo, from the face inwards. That bears on whether it gathers at the face of a growing film of MoSi2, or is buried in it. The face was cut from the crystal with a = 4.61, c = 6.60 Å, with Si outermost.", "method": "Plane-wave PAW DFT in VASP 6.6.1, with its usual datasets at 450 eV. rev-vdW-DF2 made the structures, from the proposals of the learned potential PET-MAD. RPBE, BEEF-vdW and r²SCAN+rVV10 are single points on those, with all lengths scaled to each one's own lattice. The face is an ideal one, in a small cell with no other defect, and energies are electronic unless they say otherwise. The slab is Mo18Si40, 10.2 Å thick with its lowest 18 atoms held, in a cell of 0.71 nm² by 23.8 Å. Its k-mesh is 3×3 for structures and 4×4 shifted for energies, which are extrapolated from a Gaussian smearing of 0.2 eV, and have a dipole correction. The slab's runs have no spin, and each state was tested for a magnet from one start in rev-vdW-DF2. Against rev-vdW-DF2's, lengths are +0.5% in RPBE, +0.0% in BEEF-vdW, -0.5% in r²SCAN+rVV10. The guest is counted from NH3 less 3/2 H2, in the gas, and the atom that it replaces from solid Mo, which needn't be in equilibrium with this compound.", "search": "One Mo atom was replaced in each of 4 of its planes. At each site, PET-MAD relaxed 32 starts up to 1.5 Å off the site, and DFT the lowest one or two that stayed within 2.4 Å of it and left the other atoms on theirs. Any structure in which whole planes of the film had slid was set aside, even if lower, since these values are for the unfaulted film. The guest may be lower between the atoms, on top of the face, or where a neighbour has filled the site, none of which is sought here, and nor is any barrier.", "known_errors": ["Our check against measurements, mostly quoted ones, had only lone atoms in pure metals, with no halogen and only two on a lattice site. It added the interstitials' zero-point energies. For the deepest H's energy against the enthalpy of solution in the bulk, in 14 cases (H), rev-vdW-DF2 was off by a mean 0.11 eV (24% of their mean size), and by 21% in the changes between them, which met our mark. The first figure is 42% in RPBE, 52% in BEEF-vdW and 23% in r²SCAN+rVV10. For the face's state against the deepest, beside the enthalpy of segregation, in 15 cases (C, S, Si and H), rev-vdW-DF2 was off by a mean 0.29 eV (23% of their mean size), and by 56% in the changes between them, which missed our mark. The first figure is 25% in RPBE, 25% in BEEF-vdW and 30% in r²SCAN+rVV10. Those on a lattice site were off by 0.70 eV (50%) and 0.75 eV (79%), against measurements that we had marked beforehand as weak.", "In random samples, the differences between a case's states and tops moved by a mean 0.01 eV (1% of their mean size) and at most 0.10 eV, in 174 cases, with two more k-points each way in rev-vdW-DF2. Lone atoms' formation energies then moved by a mean 0.01 eV (1% of their mean size) and at most 0.14 eV, in 171 cases. The Bader charges' grid wasn't tested.", "Our DFT code, a second code with its own datasets, differed on the energies between states and tops by a mean 0.02 eV (1% of their mean size) and at most 0.14 eV, in 122 cases, and in r²SCAN+rVV10 by a mean 0.02 eV (1% of their mean size) and at most 0.15 eV, in 122 cases. It didn't repeat the formation energies.", "On lattice sites, a larger slab moved those differences in rev-vdW-DF2 by a mean 0.11 eV (13% of their mean size) and at most 0.53 eV, in 18 cases, and the formation energies by a mean 0.09 eV (5% of their mean size) and at most 0.59 eV, in 20 cases.", "Between the atoms, a larger slab moved those differences in rev-vdW-DF2 by a mean 0.08 eV (4% of their mean size) and at most 0.37 eV, in 9 cases, and the formation energies by a mean 0.05 eV (4% of their mean size) and at most 0.20 eV, in 9 cases.", "With three times the starts, on the same potential, 1 of 119 states and 1 of 15 tops were new or over 0.05 eV lower."], "sites": [{"site_under_the_outermost_atoms_Å": 1.2, "the_guest_lies": "beside or over the vacancy, rather than in it", "formation_energy_eV": {"rev-vdW-DF2": 1.65, "RPBE": 2.1, "BEEF-vdW": 1.87, "r²SCAN+rVV10": 1.83, "range": "0.45 eV, 24% of their mean size", "signs": "agree"}, "energy_over_that_at_4.6_Å_eV": {"rev-vdW-DF2": -2.6, "RPBE": -2.7, "BEEF-vdW": -2.81, "r²SCAN+rVV10": -2.89, "range": "0.29 eV, 11% of their mean size", "signs": "agree"}, "in_rev-vdW-DF2": {"move_off_the_site_Å": 2.33, "height_over_the_clean_face's_outermost_atoms_Å": -0.2, "nearest_neighbours_Å": {"Si": [1.79, 1.83, 1.86]}, "bader_charge_e": -2.08, "largest_move_of_a_film_atom_Å": 0.65, "it_and_its_neighbours_Å": "N 0.00 0.00 -0.20; Si 1.27 1.26 -0.12; Si -0.41 -1.53 -1.11; Si -1.78 0.51 -0.07"}}, {"site_under_the_outermost_atoms_Å": 1.7, "the_guest_lies": "beside or over the vacancy, rather than in it", "formation_energy_eV": {"rev-vdW-DF2": 2.51, "RPBE": 3.0, "BEEF-vdW": 2.75, "r²SCAN+rVV10": 2.72, "range": "0.49 eV, 18% of their mean size", "signs": "agree"}, "energy_over_that_at_4.6_Å_eV": {"rev-vdW-DF2": -1.75, "RPBE": -1.8, "BEEF-vdW": -1.93, "r²SCAN+rVV10": -1.99, "range": "0.24 eV, 13% of their mean size", "signs": "agree"}, "in_rev-vdW-DF2": {"move_off_the_site_Å": 1.71, "height_over_the_clean_face's_outermost_atoms_Å": -0.4, "nearest_neighbours_Å": {"Si": [1.79, 1.82, 1.84]}, "bader_charge_e": -2.11, "largest_move_of_a_film_atom_Å": 1.19, "it_and_its_neighbours_Å": "N 0.00 0.00 -0.40; Si -0.32 1.74 -0.68; Si -0.67 -1.69 -0.53; Si 1.65 0.27 -1.17"}}, {"site_under_the_outermost_atoms_Å": 2.4, "the_guest_lies": "beside or over the vacancy, rather than in it", "formation_energy_eV": {"rev-vdW-DF2": 3.1, "RPBE": 3.53, "BEEF-vdW": 3.39, "r²SCAN+rVV10": 3.39, "range": "0.43 eV, 13% of their mean size", "signs": "agree"}, "energy_over_that_at_4.6_Å_eV": {"rev-vdW-DF2": -1.15, "RPBE": -1.27, "BEEF-vdW": -1.29, "r²SCAN+rVV10": -1.33, "range": "0.18 eV, 14% of their mean size", "signs": "agree"}, "in_rev-vdW-DF2": {"move_off_the_site_Å": 2.3, "height_over_the_clean_face's_outermost_atoms_Å": -0.32, "nearest_neighbours_Å": {"Si": [1.78, 1.83, 1.91]}, "bader_charge_e": -2.08, "largest_move_of_a_film_atom_Å": 1.03, "it_and_its_neighbours_Å": "N 0.00 0.00 -0.32; Si -1.12 1.03 0.60; Si 0.80 -1.55 -0.87; Si 1.68 0.91 -0.45"}}, {"site_under_the_outermost_atoms_Å": 4.6, "the_guest_lies": "beside or over the vacancy, rather than in it", "formation_energy_eV": {"rev-vdW-DF2": 4.25, "RPBE": 4.8, "BEEF-vdW": 4.68, "r²SCAN+rVV10": 4.71, "range": "0.55 eV, 12% of their mean size", "signs": "agree"}, "in_rev-vdW-DF2": {"move_off_the_site_Å": 1.35, "height_over_the_clean_face's_outermost_atoms_Å": -3.4, "nearest_neighbours_Å": {"Si": [1.83, 1.88, 1.93]}, "bader_charge_e": -2.03, "largest_move_of_a_film_atom_Å": 0.4, "it_and_its_neighbours_Å": "N 0.00 0.00 -3.40; Si -0.99 -0.01 -1.86; Si 0.37 -1.84 -3.34; Si -1.61 -0.12 -4.47"}}], "doubts": ["Some of these results are doubtful; see the notes after them."], "notes_on_the_results": {"doubts": ["The state at 1.7 Å isn't the lowest that was found. A structure with one of the film's atoms moved by over 1.5 Å lies 0.06 eV lower, in rev-vdW-DF2 on the structures' mesh, and such structures weren't sought for themselves.", "The state at 2.4 Å isn't the lowest that was found. A structure with the guest over 2.4 Å from the site lies 0.64 eV lower, in rev-vdW-DF2 on the structures' mesh, and such structures weren't sought for themselves."]}, "run_times": ["rev-vdW-DF2 single points on a crystal at several volumes in VASP, 2 runs (1 to 9 atoms): 353 to 502 s each on 16 vCPUs (AMD EPYC, Intel Xeon).", "RPBE single points on a crystal at several volumes in VASP, 2 runs (1 to 9 atoms): 25 to 166 s each on 16 vCPUs (AMD EPYC, Intel Xeon).", "BEEF-vdW single points on a crystal at several volumes in VASP, 2 runs (1 to 9 atoms): 420 to 733 s each on 16 vCPUs (AMD EPYC).", "r²SCAN+rVV10 single points on a crystal at several volumes in VASP, 2 runs (1 to 9 atoms): 94 to 584 s each on 16 vCPUs (AMD EPYC).", "a search with the learned potential PET-MAD, 5 runs (58 atoms): 49 to 106 s each on 16 vCPUs (AMD EPYC).", "rev-vdW-DF2 relaxation of a slab in VASP, with the learned potential PET-MAD choosing the steps, 10 runs (58 atoms): 481 to 790 s each on 16 vCPUs (AMD EPYC, Intel Xeon).", "rev-vdW-DF2 single point on a slab in VASP, with Bader's charges by critic2, 6 runs (58 atoms): 348 to 516 s each on 16 vCPUs (AMD EPYC, Intel Xeon).", "RPBE, BEEF-vdW and r²SCAN+rVV10 single points on a slab in VASP, 5 runs (58 atoms): 1,652 to 2,508 s each on 16 vCPUs (AMD EPYC).", "rev-vdW-DF2 test for spin in VASP, 5 runs (58 atoms): 894 to 1,502 s each on 16 vCPUs (AMD EPYC, Intel Xeon).", "rev-vdW-DF2 relaxation of a molecule, and its single points in four functionals, in VASP, 2 runs (2 to 4 atoms): 132 to 197 s each on 16 vCPUs (AMD EPYC, Intel Xeon)."]}